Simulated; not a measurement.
{"formula": "Ti2CoSi2", "space_group": "P4/mbm", "property": "relaxed structure and formation energy", "method": {"name": "r²SCAN", "program": "dft", "known_error": "On magnetic metals in our tests, it missed measured formation enthalpies by 0.08 eV per atom and volumes by 2% on average. Its competing phases and elements may have used any of our builds. Put on one zero, their energies agreed within 0.13 meV per atom in nine of ten, but about one magnetic run in fifty ended in another state."}, "notes": ["A learned potential took the relaxation's first steps, and DFT finished it. No distortion of lower symmetry was looked for, except any that an order of spins or orbitals brings, so the crystal may be unstable against one.", "The hull is built from a list of measured and predicted phases of these elements, in the same method. Most of those were relaxed by a learned potential and then loosely by DFT, which in a few left the potential's cell as it was.", "In our tests the cohesive energies of 22 transition metals missed by 0.4 eV per atom on average, and a compound carries its elements' errors in proportion.", "The states at the Fermi level are averaged over about 0.1 eV.", "The formation energy is relative to ω-Ti (lower in r²SCAN than its usual form), ferromagnetic fcc Co (lower in r²SCAN than its usual form) and diamond Si.", "r²SCAN puts the magnetic metals Cr, Fe and Co too low in energy beside many of their compounds, so one that has been made can seem unstable, most of all where that element is among its competing phases. In our tests, the formation energies of CoSb, Co₂P, Zr₂Co, HfCo₂, FeGe, FeSi and Cr₃Si lay about 0.1 to 0.2 eV per atom above measured ones, but those of Pt's alloys with Cr or Fe (CrPt₃, FePt, FePt₃ and Fe₃Pt) lay about as far below."], "caution": "Some of these results are doubtful; see the notes after them.", "values": {"formation_energy_eV_per_atom": -0.724, "energy_above_hull_meV_per_atom": 52, "cohesive_energy_eV_per_atom": 5.41, "band_gap_eV": 0.0, "states_at_fermi_level_per_eV_per_atom": 0.33, "unenhanced_sommerfeld_coefficient_mJ_per_K2_per_mol_of_atoms": 0.77, "density_g_per_cm3": 5.15, "volume_Å3_per_atom": 13.59, "magnetic_order": "antiferromagnetic", "kind_of_order_is_decided_in_this_method": false, "net_moment_μB_per_formula_unit": 0.0, "dimensions_of_bonding": 3, "is_polar": false, "nearest_neighbours_Å": {"Co–Si": 2.27, "Ti–Si": 2.53}, "neighbours": {"Ti": "6 Si (2 at 2.53 and 4 at 2.67 Å), 5 Ti (1 at 2.75 and 4 at 3.12 Å) and 4 Co at 2.95 Å", "Co": "4 Si at 2.27 Å and 8 Ti at 2.95 Å [cuboctahedron]", "Si": "2 Co at 2.27 Å, 1 Si at 2.38 Å and 6 Ti (2 at 2.53 and 4 at 2.67 Å)"}, "shortest_distances_of_other_pairs_Å": {"Co–Co": 3.91}, "lowest_mixture_of_other_formulas": [{"formula": "TiCoSi", "space_group": "Pnma", "share_of_atoms": 0.6, "formation_energy_eV_per_atom": -0.762, "structure_is_from": "the Materials Project"}, {"formula": "TiSi", "space_group": "Pnma", "share_of_atoms": 0.4, "formation_energy_eV_per_atom": -0.796, "structure_is_from": "the Materials Project"}], "energy_above_that_mixture_meV_per_atom": 52}, "structure": {"cell": {"a": 5.897, "c": 3.909}, "sites": [["Ti", "4g", 0.1646, 0.6646, 0], ["Co", "2b", 0, 0, 0.5], ["Si", "4h", 0.3573, 0.8573, 0.5]], "relaxed_in": "r²SCAN", "before_relaxation": {"source": "a calculated one from the Alexandria database", "space_group": "P4/mbm", "cell": {"a": 5.939, "c": 3.919}, "sites": [["Ti", "4g", 0.1645, 0.6645, 0], ["Co", "2b", 0, 0, 0.5], ["Si", "4h", 0.3576, 0.8576, 0.5]]}}, "notes_on_the_results": {"notes": ["Another structure of this formula, one built by analogy with a form of Zr₂CoSi₂, in space group C2/m, lies 29 meV per atom below the crystal. That structure has a formation energy of −0.753 eV per atom and 13.8 Å³ per atom, and is listed with 10 atoms in its primitive cell. On its own mesh of k-points, that structure's gap is zero in r²SCAN.", "The magnetic order is undecided, since the lowest states are too close to rank with confidence. Only some starts reach its moments, and DFT often gives such a metal moments that the real one lacks, so this one's may not be real."]}, "run_times": {"relaxation_and_ground_state": ["The learned potential PET-OMat, first guess at the structure, which DFT may not use (10 atoms): 8 s on 4 vCPUs (Intel Xeon).", "r²SCAN single point, 13 runs: from 7 s (10 atoms, 216 k-points, light settings) to 32 s (20 atoms, 108 k-points, spin-polarised, light settings) on 4 vCPUs (Intel Xeon), summing to 3.2 min.", "r²SCAN single point, 5 runs (20 atoms, spin-polarised): from 13 s (108 k-points, light settings) to 73 s (360 k-points) on 16 vCPUs (Intel Xeon), summing to 2.9 min.", "r²SCAN relaxation (10 atoms, 300 k-points, 6 steps): 15 s on 4 vCPUs (Intel Xeon).", "r²SCAN single point with band energies (20 atoms, 360 k-points, bands at 90 k-points, spin-polarised): 40 s on 16 vCPUs (Intel Xeon).", "Together these used 71 vCPU-minutes."]}}